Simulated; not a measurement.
{"material": "amorphous Ta₀.₈Al₀.₂O₂.₃ on 4H-SiC", "family": "amorphous insulators on GaN and silicon carbide", "design": {"channel": "4H-SiC", "host": "Ta", "guest": "Al", "share": 0.2, "nitrogen": 0}, "what": "one periodic stack of amorphous Ta₀.₈Al₀.₂O₂.₃ and 4H-SiC(0001), with two interfaces", "formula": "Al6Ta24C120H24O81Si120", "method": "Quenched from the melt with the learned potential PET-MAD, and partly relaxed in r²SCAN with the channel's inner planes held. The barriers use this stack's line-up, HSE06 edges for the channel, and dielectric-dependent PBE0 edges for the vibrating glass. The channel is two mirrored halves, whose backs are capped with hydrogen and face each other across a gap.", "check_against_measurements": {"summary": "Barriers for holes were compared with 18 photoemission values from three groups, mostly of simple oxides on GaN. A change of insulator within one group's values was 0.63 eV off, against 1.03 eV for predicting no change, but among the metal oxides alone it was hardly better than predicting no change. Barriers for electrons failed the same check (1.6 eV off, no better than no change), and oxynitrides, the interface's own dipole and the other properties are unchecked.", "properties": {"barrier for holes": {"bar": "missed, with an error in a change of 0.63 eV, where 0.5 was allowed and predicting no change gives 1.03", "least_change_taken_as_resolved": "0.65 eV"}}, "failed": {"barrier for electrons": "an error in a change of 1.63 eV, against a bar of 0.50 and 1.60 for predicting no change"}}, "known_limit": "Against 12 measured cases on GaN and SiC, ten of this method's conduction edges were within about 0.8 eV, as often high as low. MgO's was about 3 eV too low, and that of an oxide of Al and Ti 1.5 eV too high. So a change in the barrier for electrons between insulators was no better than predicting none.", "caveats": ["By our own rule, a cell is partly crystallised if its cations' strongest Bragg peak is over half a perfect crystal's. Glassy ones have 0.15 to 0.4 of it, and some lie between.", "The hybrid's gaps of these glasses can miss those of real films by about 2 eV either way. Silica's is 9.9 eV against a measured 8.9 (Afanas'ev and Stesmans, 2000), and MgO's barriers on GaN are 2.3 eV for holes and 0.1 for electrons, against a measured 1.2 and 2.8 (Supardan and colleagues, 2019)."], "quench_ps": 13.8, "partly_crystallised": false, "strongest_bragg_peak_of_the_cations": 0.287, "barriers_ev": {"electrons": 0.176, "holes": 2.354}, "r2scan_gap_at_one_k_point_ev": 2.309, "largest_force_left_ev_angstrom": 0.128, "structure_from_learned_potential": {"lattice_angstrom": [[9.228, 5.328, 0.0], [-9.228, 5.328, 0.0], [0.0, 0.0, 47.366]], "sites_fractional": [["Si", 0.9965, 0.4936, 0.5809], ["Si", 0.1591, 0.8322, 0.5807], ["Si", 0.9965, 0.9959, 0.5785], ["Si", 0.1667, 0.3357, 0.5783], ["Si", 0.3316, 0.6692, 0.579], ["Si", 0.3318, 0.1677, 0.5791], ["Si", 0.5, 0.5067, 0.5793], ["Si", 0.6665, 0.838, 0.5778], ["Si", 0.4988, 0.0041, 0.5787], ["Si", 0.6692, 0.3357, 0.5769], ["Si", 0.8308, 0.6689, 0.5787], ["Si", 0.8329, 0.1659, 0.5783], ["C", 0.1619, 0.6659, 0.5675], ["C", 0.3287, 0.9987, 0.5664], ["C", 0.1648, 0.1659, 0.5665], ["C", 0.3319, 0.5018, 0.5651], ["C", 0.4989, 0.837, 0.5654], ["C", 0.4993, 0.336, 0.5661], ["C", 0.6661, 0.6703, 0.565], ["C", 0.8335, 0.0007, 0.5649], ["C", 0.667, 0.1674, 0.5648], ["C", 0.835, 0.5025, 0.566], ["C", 0.9983, 0.8332, 0.5649], ["C", 0.9987, 0.3323, 0.5651], ["Si", 0.1653, 0.6664, 0.5265], ["Si", 0.3319, 0.9992, 0.526], ["Si", 0.1663, 0.1663, 0.5258], ["Si", 0.3331, 0.5004, 0.5256], ["Si", 0.4998, 0.834, 0.5256], ["Si", 0.4996, 0.334, 0.5258], ["Si", 0.6665, 0.6673, 0.5254], ["Si", 0.8334, 0.9999, 0.5252], ["Si", 0.6668, 0.1665, 0.5252], ["Si", 0.8343, 0.5007, 0.5258], ["Si", 0.9999, 0.8333, 0.5254], ["Si", 0.9998, 0.3335, 0.5255], ["C", 0.1667, 0.5, 0.5122], ["C", 0.3333, 0.8333, 0.5122], ["C", 0.1667, 1.0, 0.5122], ["C", 0.3333, 0.3333, 0.5122], ["C", 0.5, 0.6667, 0.5122], ["C", 0.5, 0.1667, 0.5122], ["C", 0.6667, 0.5, 0.5122], ["C", 0.8333, 0.8333, 0.5122], ["C", 0.6667, 1.0, 0.5122], ["C", 0.8333, 0.3333, 0.5122], ["C", 0.0, 0.6667, 0.5122], ["C", 0.0, 0.1667, 0.5122], ["Si", 0.1667, 0.5, 0.4722], ["Si", 0.3333, 0.8333, 0.4722], ["Si", 0.1667, 1.0, 0.4722], ["Si", 0.3333, 0.3333, 0.4722], ["Si", 0.5, 0.6667, 0.4722], ["Si", 0.5, 0.1667, 0.4722], ["Si", 0.6667, 0.5, 0.4722], ["Si", 0.8333, 0.8333, 0.4722], ["Si", 0.6667, 1.0, 0.4722], ["Si", 0.8333, 0.3333, 0.4722], ["Si", 0.0, 0.6667, 0.4722], ["Si", 0.0, 0.1667, 0.4722], ["C", 0.1667, 0.6667, 0.4589], ["C", 0.3333, 0.0, 0.4589], ["C", 0.1667, 0.1667, 0.4589], ["C", 0.3333, 0.5, 0.4589], ["C", 0.5, 0.8333, 0.4589], ["C", 0.5, 0.3333, 0.4589], ["C", 0.6667, 0.6667, 0.4589], ["C", 0.8333, 0.0, 0.4589], ["C", 0.6667, 0.1667, 0.4589], ["C", 0.8333, 0.5, 0.4589], ["C", 0.0, 0.8333, 0.4589], ["C", 0.0, 0.3333, 0.4589], ["Si", 0.1667, 0.6667, 0.4191], ["Si", 0.3333, 0.0, 0.4191], ["Si", 0.1667, 0.1667, 0.4191], ["Si", 0.3333, 0.5, 0.4191], ["Si", 0.5, 0.8333, 0.4191], ["Si", 0.5, 0.3333, 0.4191], ["Si", 0.6667, 0.6667, 0.4191], ["Si", 0.8333, 0.0, 0.4191], ["Si", 0.6667, 0.1667, 0.4191], ["Si", 0.8333, 0.5, 0.4191], ["Si", 0.0, 0.8333, 0.4191], ["Si", 0.0, 0.3333, 0.4191], ["C", 1.0, 0.5, 0.4059], ["C", 0.1667, 0.8333, 0.4059], ["C", 0.0, 0.0, 0.4059], ["C", 0.1667, 0.3333, 0.4059], ["C", 0.3333, 0.6667, 0.4059], ["C", 0.3333, 0.1667, 0.4059], ["C", 0.5, 0.5, 0.4059], ["C", 0.6667, 0.8333, 0.4059], ["C", 0.5, 1.0, 0.4059], ["C", 0.6667, 0.3333, 0.4059], ["C", 0.8333, 0.6667, 0.4059], ["C", 0.8333, 0.1667, 0.4059], ["Si", 1.0, 0.5, 0.3659], ["Si", 0.1667, 0.8333, 0.3659], ["Si", 0.0, 0.0, 0.3659], ["Si", 0.1667, 0.3333, 0.3659], ["Si", 0.3333, 0.6667, 0.3659], ["Si", 0.3333, 0.1667, 0.3659], ["Si", 0.5, 0.5, 0.3659], ["Si", 0.6667, 0.8333, 0.3659], ["Si", 0.5, 1.0, 0.3659], ["Si", 0.6667, 0.3333, 0.3659], ["Si", 0.8333, 0.6667, 0.3659], ["Si", 0.8333, 0.1667, 0.3659], ["C", 0.1667, 0.6667, 0.3526], ["C", 0.3333, 0.0, 0.3526], ["C", 0.1667, 0.1667, 0.3526], ["C", 0.3333, 0.5, 0.3526], ["C", 0.5, 0.8333, 0.3526], ["C", 0.5, 0.3333, 0.3526], ["C", 0.6667, 0.6667, 0.3526], ["C", 0.8333, 0.0, 0.3526], ["C", 0.6667, 0.1667, 0.3526], ["C", 0.8333, 0.5, 0.3526], ["C", 0.0, 0.8333, 0.3526], ["C", 0.0, 0.3333, 0.3526], ["H", 0.1667, 0.6667, 0.33], ["H", 0.3333, 0.0, 0.33], ["H", 0.1667, 0.1667, 0.33], ["H", 0.3333, 0.5, 0.33], ["H", 0.5, 0.8333, 0.33], ["H", 0.5, 0.3333, 0.33], ["H", 0.6667, 0.6667, 0.33], ["H", 0.8333, 0.0, 0.33], ["H", 0.6667, 0.1667, 0.33], ["H", 0.8333, 0.5, 0.33], ["H", 0.0, 0.8333, 0.33], ["H", 0.0, 0.3333, 0.33], ["Si", 0.9996, 0.5042, 1.0], ["Si", 0.1669, 0.8368, 0.0003], ["Si", 0.0011, 0.0069, 0.999], ["Si", 0.1675, 0.3373, 0.0014], ["Si", 0.3347, 0.6736, 0.0002], ["Si", 0.3326, 0.1745, 0.9994], ["Si", 0.5048, 0.5081, 0.0012], ["Si", 0.6693, 0.8358, 0.9999], ["Si", 0.5027, 0.0037, 0.9992], ["Si", 0.673, 0.3411, 0.9985], ["Si", 0.8352, 0.6696, 0.0002], ["Si", 0.8376, 0.1691, 0.9982], ["C", 0.1671, 0.6703, 0.0135], ["C", 0.3353, 0.0058, 0.0123], ["C", 0.1666, 0.17, 0.0139], ["C", 0.3359, 0.5059, 0.0134], ["C", 0.503, 0.8378, 0.0132], ["C", 0.5034, 0.3384, 0.0125], ["C", 0.6698, 0.6709, 0.0139], ["C", 0.834, 0.0028, 0.0131], ["C", 0.6699, 0.1708, 0.0114], ["C", 0.835, 0.5043, 0.014], ["C", 0.0015, 0.8387, 0.0125], ["C", 0.0003, 0.3367, 0.0129], ["Si", 0.1665, 0.6671, 0.0532], ["Si", 0.3338, 0.0012, 0.0526], ["Si", 0.1663, 0.1667, 0.0533], ["Si", 0.3338, 0.5012, 0.0533], ["Si", 0.5008, 0.8343, 0.053], ["Si", 0.5009, 0.3341, 0.0528], ["Si", 0.6672, 0.6673, 0.0534], ["Si", 0.8334, 0.0006, 0.0528], ["Si", 0.6674, 0.1674, 0.0522], ["Si", 0.8334, 0.5005, 0.0532], ["Si", 0.0002, 0.8344, 0.0528], ["Si", 0.9995, 0.3335, 0.0529], ["C", 0.1667, 0.5, 0.0663], ["C", 0.3333, 0.8333, 0.0663], ["C", 0.1667, 1.0, 0.0663], ["C", 0.3333, 0.3333, 0.0663], ["C", 0.5, 0.6667, 0.0663], ["C", 0.5, 0.1667, 0.0663], ["C", 0.6667, 0.5, 0.0663], ["C", 0.8333, 0.8333, 0.0663], ["C", 0.6667, 1.0, 0.0663], ["C", 0.8333, 0.3333, 0.0663], ["C", 0.0, 0.6667, 0.0663], ["C", 0.0, 0.1667, 0.0663], ["Si", 0.1667, 0.5, 0.1063], ["Si", 0.3333, 0.8333, 0.1063], ["Si", 0.1667, 1.0, 0.1063], ["Si", 0.3333, 0.3333, 0.1063], ["Si", 0.5, 0.6667, 0.1063], ["Si", 0.5, 0.1667, 0.1063], ["Si", 0.6667, 0.5, 0.1063], ["Si", 0.8333, 0.8333, 0.1063], ["Si", 0.6667, 1.0, 0.1063], ["Si", 0.8333, 0.3333, 0.1063], ["Si", 0.0, 0.6667, 0.1063], ["Si", 0.0, 0.1667, 0.1063], ["C", 0.1667, 0.6667, 0.1196], ["C", 0.3333, 0.0, 0.1196], ["C", 0.1667, 0.1667, 0.1196], ["C", 0.3333, 0.5, 0.1196], ["C", 0.5, 0.8333, 0.1196], ["C", 0.5, 0.3333, 0.1196], ["C", 0.6667, 0.6667, 0.1196], ["C", 0.8333, 0.0, 0.1196], ["C", 0.6667, 0.1667, 0.1196], ["C", 0.8333, 0.5, 0.1196], ["C", 0.0, 0.8333, 0.1196], ["C", 0.0, 0.3333, 0.1196], ["Si", 0.1667, 0.6667, 0.1595], ["Si", 0.3333, 0.0, 0.1595], ["Si", 0.1667, 0.1667, 0.1595], ["Si", 0.3333, 0.5, 0.1595], ["Si", 0.5, 0.8333, 0.1595], ["Si", 0.5, 0.3333, 0.1595], ["Si", 0.6667, 0.6667, 0.1595], ["Si", 0.8333, 0.0, 0.1595], ["Si", 0.6667, 0.1667, 0.1595], ["Si", 0.8333, 0.5, 0.1595], ["Si", 0.0, 0.8333, 0.1595], ["Si", 0.0, 0.3333, 0.1595], ["C", 1.0, 0.5, 0.1726], ["C", 0.1667, 0.8333, 0.1726], ["C", 0.0, 0.0, 0.1726], ["C", 0.1667, 0.3333, 0.1726], ["C", 0.3333, 0.6667, 0.1726], ["C", 0.3333, 0.1667, 0.1726], ["C", 0.5, 0.5, 0.1726], ["C", 0.6667, 0.8333, 0.1726], ["C", 0.5, 1.0, 0.1726], ["C", 0.6667, 0.3333, 0.1726], ["C", 0.8333, 0.6667, 0.1726], ["C", 0.8333, 0.1667, 0.1726], ["Si", 1.0, 0.5, 0.2126], ["Si", 0.1667, 0.8333, 0.2126], ["Si", 0.0, 0.0, 0.2126], ["Si", 0.1667, 0.3333, 0.2126], ["Si", 0.3333, 0.6667, 0.2126], ["Si", 0.3333, 0.1667, 0.2126], ["Si", 0.5, 0.5, 0.2126], ["Si", 0.6667, 0.8333, 0.2126], ["Si", 0.5, 1.0, 0.2126], ["Si", 0.6667, 0.3333, 0.2126], ["Si", 0.8333, 0.6667, 0.2126], ["Si", 0.8333, 0.1667, 0.2126], ["C", 0.1667, 0.6667, 0.2259], ["C", 0.3333, 0.0, 0.2259], ["C", 0.1667, 0.1667, 0.2259], ["C", 0.3333, 0.5, 0.2259], ["C", 0.5, 0.8333, 0.2259], ["C", 0.5, 0.3333, 0.2259], ["C", 0.6667, 0.6667, 0.2259], ["C", 0.8333, 0.0, 0.2259], ["C", 0.6667, 0.1667, 0.2259], ["C", 0.8333, 0.5, 0.2259], ["C", 0.0, 0.8333, 0.2259], ["C", 0.0, 0.3333, 0.2259], ["H", 0.1667, 0.6667, 0.2485], ["H", 0.3333, 0.0, 0.2485], ["H", 0.1667, 0.1667, 0.2485], ["H", 0.3333, 0.5, 0.2485], ["H", 0.5, 0.8333, 0.2485], ["H", 0.5, 0.3333, 0.2485], ["H", 0.6667, 0.6667, 0.2485], ["H", 0.8333, 0.0, 0.2485], ["H", 0.6667, 0.1667, 0.2485], ["H", 0.8333, 0.5, 0.2485], ["H", 0.0, 0.8333, 0.2485], ["H", 0.0, 0.3333, 0.2485], ["O", 0.7606, 0.0761, 0.9103], ["Ta", 0.6953, 0.1683, 0.6957], ["O", 0.8392, 0.1526, 0.6129], ["O", 0.8488, 0.8798, 0.9198], ["O", 0.2947, 0.8973, 0.7636], ["O", 0.2775, 0.4242, 0.9141], ["O", 0.6944, 0.361, 0.9645], ["O", 0.8159, 0.8536, 0.6576], ["O", 0.0807, 0.3485, 0.7299], ["O", 0.0038, 0.6746, 0.8588], ["O", 0.563, 0.6553, 0.9087], ["Ta", 0.9466, 0.1746, 0.7468], ["O", 0.9198, 0.0288, 0.7772], ["O", 0.8484, 0.251, 0.8527], ["O", 0.3432, 0.1706, 0.6144], ["Ta", 0.3824, 0.0689, 0.7445], ["O", 0.8355, 0.68, 0.6127], ["O", 0.552, 0.1327, 0.6673], ["O", 0.5057, 0.5349, 0.613], ["Ta", 0.4931, 0.8504, 0.8442], ["O", 0.8522, 0.1638, 0.9639], ["O", 0.5848, 0.785, 0.7228], ["O", 0.3382, 0.6512, 0.7592], ["Ta", 0.8484, 0.4905, 0.9369], ["O", 0.7735, 0.5148, 0.751], ["O", 0.8814, 0.309, 0.6807], ["Al", 0.843, 0.0027, 0.6328], ["Ta", 0.7865, 0.8878, 0.801], ["O", 0.6374, 0.7597, 0.779], ["O", 0.1818, 0.3446, 0.967], ["Ta", 0.6586, 0.8041, 0.6864], ["O", 0.6958, 0.5661, 0.8625], ["Ta", 0.8361, 0.6065, 0.8363], ["Ta", 0.7109, 0.4987, 0.6776], ["O", 0.7804, 0.1629, 0.7333], ["Ta", 0.3427, 0.3692, 0.9448], ["O", 0.8041, 0.3425, 0.9104], ["O", 0.6957, 0.363, 0.7035], ["O", 0.7376, 0.5623, 0.9198], ["Ta", 0.1421, 0.651, 0.8834], ["O", 0.3339, 0.6948, 0.966], ["Ta", 0.9669, 0.6437, 0.7401], ["O", 0.9882, 0.5075, 0.9659], ["Ta", 0.3939, 0.1628, 0.8945], ["O", 0.5034, 0.7053, 0.6635], ["O", 0.8749, 0.4617, 0.8212], ["Ta", 0.1918, 0.322, 0.8768], ["O", 0.1004, 0.2878, 0.8403], ["O", 0.9994, 0.0231, 0.9649], ["O", 0.1309, 0.8322, 0.6156], ["Al", 0.5109, 0.6772, 0.7518], ["O", 0.0391, 0.5712, 0.7139], ["O", 0.1627, 0.337, 0.613], ["O", 0.2464, 0.0818, 0.723], ["O", 0.5562, 0.3799, 0.6548], ["Ta", 0.5994, 0.4351, 0.771], ["Al", 0.0507, 0.4247, 0.6994], ["O", 0.4912, 0.5028, 0.754], ["O", 0.3011, 0.7767, 0.8579], ["Ta", 0.9787, 0.811, 0.6411], ["O", 0.491, 0.987, 0.9644], ["O", 0.3815, 0.432, 0.8655], ["O", 0.1176, 0.4718, 0.8761], ["O", 0.7001, 0.0017, 0.6823], ["O", 0.4153, 0.8431, 0.8067], ["O", 0.1745, 0.8347, 0.9652], ["Ta", 0.9076, 0.0737, 0.9336], ["O", 0.5029, 0.0346, 0.613], ["O", 0.3484, 0.6801, 0.6129], ["O", 0.0594, 0.6681, 0.7741], ["Ta", 0.7269, 0.1869, 0.8831], ["O", 0.8967, 0.6293, 0.6626], ["O", 0.9716, 0.149, 0.6543], ["O", 0.5035, 0.5199, 0.9653], ["O", 0.5383, 0.7111, 0.8518], ["Al", 0.4991, 0.6826, 0.6271], ["O", 0.6722, 0.327, 0.6118], ["O", 0.5671, 0.2272, 0.8752], ["O", 0.5746, 0.9978, 0.8703], ["Al", 0.5471, 0.585, 0.8742], ["O", 0.2333, 0.1552, 0.8772], ["Ta", 0.0304, 0.332, 0.64], ["O", 0.8272, 0.6639, 0.9658], ["O", 0.299, 0.7332, 0.9112], ["O", 0.4829, 0.2293, 0.7703], ["O", 0.9922, 0.8148, 0.7272], ["O", 0.87, 0.7851, 0.8189], ["Ta", 0.513, 0.1977, 0.6333], ["O", 0.9886, 0.4593, 0.615], ["O", 0.6985, 0.9602, 0.8233], ["O", 0.0185, 0.626, 0.9148], ["Ta", 0.3262, 0.844, 0.9435], ["O", 0.6733, 0.8212, 0.9655], ["O", 0.6803, 0.6313, 0.6965], ["Ta", 0.9936, 0.3678, 0.8209], ["O", 0.3262, 0.1992, 0.9655], ["O", 0.3456, 0.0009, 0.9163], ["Al", 0.0719, 0.9803, 0.7072], ["O", 0.0498, 0.1904, 0.9087], ["O", 0.6649, 0.8478, 0.6133], ["Ta", 0.7062, 0.7089, 0.9358], ["O", 0.9713, 0.0574, 0.7205], ["O", 0.1505, 0.453, 0.6685], ["O", 0.517, 0.0692, 0.7214], ["O", 0.1639, 0.5532, 0.8108], ["O", 0.451, 0.3129, 0.919], ["O", 0.9758, 0.9737, 0.6135], ["Ta", 0.2569, 0.7127, 0.7853], ["O", 0.0831, 0.9291, 0.6723], ["O", 0.9542, 0.2823, 0.7862], ["O", 0.656, 0.5061, 0.806]]}, "structure_after_r2scan": {"lattice_angstrom": [[9.228, 5.328, 0.0], [-9.228, 5.328, 0.0], [0.0, 0.0, 47.366]], "sites_fractional": [["Si", 0.9971, 0.4897, 0.581], ["Si", 0.1588, 0.8292, 0.5805], ["Si", 0.9962, 0.9922, 0.5782], ["Si", 0.1673, 0.3321, 0.5778], ["Si", 0.3326, 0.6665, 0.5794], ["Si", 0.3329, 0.1656, 0.5791], ["Si", 0.5001, 0.5034, 0.5791], ["Si", 0.6658, 0.8345, 0.5775], ["Si", 0.499, 0.0016, 0.5788], ["Si", 0.6685, 0.333, 0.5768], ["Si", 0.8303, 0.6652, 0.5783], ["Si", 0.8331, 0.1628, 0.5781], ["C", 0.1626, 0.6632, 0.5678], ["C", 0.3288, 0.9963, 0.5665], ["C", 0.1652, 0.1627, 0.5664], ["C", 0.332, 0.4992, 0.5651], ["C", 0.4987, 0.8347, 0.5655], ["C", 0.4995, 0.3338, 0.5659], ["C", 0.6659, 0.6674, 0.5648], ["C", 0.8332, 0.9978, 0.5648], ["C", 0.6673, 0.1652, 0.5649], ["C", 0.8352, 0.4992, 0.5661], ["C", 0.9981, 0.83, 0.5647], ["C", 0.9992, 0.3293, 0.565], ["Si", 0.1655, 0.6658, 0.5265], ["Si", 0.3319, 0.9987, 0.526], ["Si", 0.1664, 0.1656, 0.5257], ["Si", 0.3331, 0.5, 0.5255], ["Si", 0.4996, 0.8337, 0.5256], ["Si", 0.4996, 0.3337, 0.5257], ["Si", 0.6665, 0.6669, 0.5253], ["Si", 0.8333, 0.9994, 0.5251], ["Si", 0.6669, 0.1661, 0.5253], ["Si", 0.8344, 0.5001, 0.5258], ["Si", 0.9998, 0.8327, 0.5253], ["Si", 0.9998, 0.333, 0.5254], ["C", 0.1667, 0.5, 0.5122], ["C", 0.3333, 0.8333, 0.5122], ["C", 0.1667, 1.0, 0.5122], ["C", 0.3333, 0.3333, 0.5122], ["C", 0.5, 0.6667, 0.5122], ["C", 0.5, 0.1667, 0.5122], ["C", 0.6667, 0.5, 0.5122], ["C", 0.8333, 0.8333, 0.5122], ["C", 0.6667, 1.0, 0.5122], ["C", 0.8333, 0.3333, 0.5122], ["C", 0.0, 0.6667, 0.5122], ["C", 0.0, 0.1667, 0.5122], ["Si", 0.1667, 0.5, 0.4722], ["Si", 0.3333, 0.8333, 0.4722], ["Si", 0.1667, 1.0, 0.4722], ["Si", 0.3333, 0.3333, 0.4722], ["Si", 0.5, 0.6667, 0.4722], ["Si", 0.5, 0.1667, 0.4722], ["Si", 0.6667, 0.5, 0.4722], ["Si", 0.8333, 0.8333, 0.4722], ["Si", 0.6667, 1.0, 0.4722], ["Si", 0.8333, 0.3333, 0.4722], ["Si", 0.0, 0.6667, 0.4722], ["Si", 0.0, 0.1667, 0.4722], ["C", 0.1667, 0.6667, 0.4589], ["C", 0.3333, 0.0, 0.4589], ["C", 0.1667, 0.1667, 0.4589], ["C", 0.3333, 0.5, 0.4589], ["C", 0.5, 0.8333, 0.4589], ["C", 0.5, 0.3333, 0.4589], ["C", 0.6667, 0.6667, 0.4589], ["C", 0.8333, 0.0, 0.4589], ["C", 0.6667, 0.1667, 0.4589], ["C", 0.8333, 0.5, 0.4589], ["C", 0.0, 0.8333, 0.4589], ["C", 0.0, 0.3333, 0.4589], ["Si", 0.1667, 0.6667, 0.4191], ["Si", 0.3333, 0.0, 0.4191], ["Si", 0.1667, 0.1667, 0.4191], ["Si", 0.3333, 0.5, 0.4191], ["Si", 0.5, 0.8333, 0.4191], ["Si", 0.5, 0.3333, 0.4191], ["Si", 0.6667, 0.6667, 0.4191], ["Si", 0.8333, 0.0, 0.4191], ["Si", 0.6667, 0.1667, 0.4191], ["Si", 0.8333, 0.5, 0.4191], ["Si", 0.0, 0.8333, 0.4191], ["Si", 0.0, 0.3333, 0.4191], ["C", 1.0, 0.5, 0.4059], ["C", 0.1667, 0.8333, 0.4059], ["C", 0.0, 0.0, 0.4059], ["C", 0.1667, 0.3333, 0.4059], ["C", 0.3333, 0.6667, 0.4059], ["C", 0.3333, 0.1667, 0.4059], ["C", 0.5, 0.5, 0.4059], ["C", 0.6667, 0.8333, 0.4059], ["C", 0.5, 1.0, 0.4059], ["C", 0.6667, 0.3333, 0.4059], ["C", 0.8333, 0.6667, 0.4059], ["C", 0.8333, 0.1667, 0.4059], ["Si", 1.0, 0.5, 0.3659], ["Si", 0.1667, 0.8333, 0.3659], ["Si", 0.0, 0.0, 0.3659], ["Si", 0.1667, 0.3333, 0.3659], ["Si", 0.3333, 0.6667, 0.3659], ["Si", 0.3333, 0.1667, 0.3659], ["Si", 0.5, 0.5, 0.3659], ["Si", 0.6667, 0.8333, 0.3659], ["Si", 0.5, 1.0, 0.3659], ["Si", 0.6667, 0.3333, 0.3659], ["Si", 0.8333, 0.6667, 0.3659], ["Si", 0.8333, 0.1667, 0.3659], ["C", 0.1667, 0.6667, 0.3526], ["C", 0.3333, 0.0, 0.3526], ["C", 0.1667, 0.1667, 0.3526], ["C", 0.3333, 0.5, 0.3526], ["C", 0.5, 0.8333, 0.3526], ["C", 0.5, 0.3333, 0.3526], ["C", 0.6667, 0.6667, 0.3526], ["C", 0.8333, 0.0, 0.3526], ["C", 0.6667, 0.1667, 0.3526], ["C", 0.8333, 0.5, 0.3526], ["C", 0.0, 0.8333, 0.3526], ["C", 0.0, 0.3333, 0.3526], ["H", 0.1667, 0.6667, 0.33], ["H", 0.3333, 0.0, 0.33], ["H", 0.1667, 0.1667, 0.33], ["H", 0.3333, 0.5, 0.33], ["H", 0.5, 0.8333, 0.33], ["H", 0.5, 0.3333, 0.33], ["H", 0.6667, 0.6667, 0.33], ["H", 0.8333, 0.0, 0.33], ["H", 0.6667, 0.1667, 0.33], ["H", 0.8333, 0.5, 0.33], ["H", 0.0, 0.8333, 0.33], ["H", 0.0, 0.3333, 0.33], ["Si", 0.9968, 0.4984, 0.9997], ["Si", 0.166, 0.8331, 0.9998], ["Si", 0.9985, 0.0026, 0.9985], ["Si", 0.1714, 0.3373, 0.0004], ["Si", 0.3339, 0.6699, 0.0002], ["Si", 0.3332, 0.1725, 0.9997], ["Si", 0.5039, 0.5049, 0.0027], ["Si", 0.6686, 0.8335, 0.9997], ["Si", 0.4999, 0.9995, 0.9988], ["Si", 0.6699, 0.3363, 0.9993], ["Si", 0.833, 0.6671, 0.0014], ["Si", 0.8349, 0.1646, 0.9984], ["C", 0.1651, 0.6662, 0.0129], ["C", 0.3337, 0.0029, 0.0119], ["C", 0.1653, 0.1672, 0.0131], ["C", 0.3359, 0.5046, 0.0138], ["C", 0.5022, 0.8352, 0.0128], ["C", 0.5025, 0.3355, 0.0133], ["C", 0.6686, 0.6697, 0.0145], ["C", 0.8331, 1.0, 0.0131], ["C", 0.6676, 0.1669, 0.0115], ["C", 0.8336, 0.5011, 0.0139], ["C", 0.0014, 0.8363, 0.0122], ["C", 0.0009, 0.3331, 0.0122], ["Si", 0.166, 0.6663, 0.0529], ["Si", 0.3334, 0.0006, 0.0525], ["Si", 0.1657, 0.1662, 0.0529], ["Si", 0.3336, 0.5011, 0.0535], ["Si", 0.5008, 0.8338, 0.0528], ["Si", 0.5007, 0.3334, 0.0532], ["Si", 0.6669, 0.6674, 0.0538], ["Si", 0.8332, 0.0, 0.0528], ["Si", 0.6668, 0.1663, 0.0523], ["Si", 0.8332, 0.4999, 0.0533], ["Si", 0.0005, 0.8342, 0.0527], ["Si", 0.9999, 0.3328, 0.0526], ["C", 0.1667, 0.5, 0.0663], ["C", 0.3333, 0.8333, 0.0663], ["C", 0.1667, 1.0, 0.0663], ["C", 0.3333, 0.3333, 0.0663], ["C", 0.5, 0.6667, 0.0663], ["C", 0.5, 0.1667, 0.0663], ["C", 0.6667, 0.5, 0.0663], ["C", 0.8333, 0.8333, 0.0663], ["C", 0.6667, 1.0, 0.0663], ["C", 0.8333, 0.3333, 0.0663], ["C", 0.0, 0.6667, 0.0663], ["C", 0.0, 0.1667, 0.0663], ["Si", 0.1667, 0.5, 0.1063], ["Si", 0.3333, 0.8333, 0.1063], ["Si", 0.1667, 1.0, 0.1063], ["Si", 0.3333, 0.3333, 0.1063], ["Si", 0.5, 0.6667, 0.1063], ["Si", 0.5, 0.1667, 0.1063], ["Si", 0.6667, 0.5, 0.1063], ["Si", 0.8333, 0.8333, 0.1063], ["Si", 0.6667, 1.0, 0.1063], ["Si", 0.8333, 0.3333, 0.1063], ["Si", 0.0, 0.6667, 0.1063], ["Si", 0.0, 0.1667, 0.1063], ["C", 0.1667, 0.6667, 0.1196], ["C", 0.3333, 0.0, 0.1196], ["C", 0.1667, 0.1667, 0.1196], ["C", 0.3333, 0.5, 0.1196], ["C", 0.5, 0.8333, 0.1196], ["C", 0.5, 0.3333, 0.1196], ["C", 0.6667, 0.6667, 0.1196], ["C", 0.8333, 0.0, 0.1196], ["C", 0.6667, 0.1667, 0.1196], ["C", 0.8333, 0.5, 0.1196], ["C", 0.0, 0.8333, 0.1196], ["C", 0.0, 0.3333, 0.1196], ["Si", 0.1667, 0.6667, 0.1595], ["Si", 0.3333, 0.0, 0.1595], ["Si", 0.1667, 0.1667, 0.1595], ["Si", 0.3333, 0.5, 0.1595], ["Si", 0.5, 0.8333, 0.1595], ["Si", 0.5, 0.3333, 0.1595], ["Si", 0.6667, 0.6667, 0.1595], ["Si", 0.8333, 0.0, 0.1595], ["Si", 0.6667, 0.1667, 0.1595], ["Si", 0.8333, 0.5, 0.1595], ["Si", 0.0, 0.8333, 0.1595], ["Si", 0.0, 0.3333, 0.1595], ["C", 1.0, 0.5, 0.1726], ["C", 0.1667, 0.8333, 0.1726], ["C", 0.0, 0.0, 0.1726], ["C", 0.1667, 0.3333, 0.1726], ["C", 0.3333, 0.6667, 0.1726], ["C", 0.3333, 0.1667, 0.1726], ["C", 0.5, 0.5, 0.1726], ["C", 0.6667, 0.8333, 0.1726], ["C", 0.5, 1.0, 0.1726], ["C", 0.6667, 0.3333, 0.1726], ["C", 0.8333, 0.6667, 0.1726], ["C", 0.8333, 0.1667, 0.1726], ["Si", 1.0, 0.5, 0.2126], ["Si", 0.1667, 0.8333, 0.2126], ["Si", 0.0, 0.0, 0.2126], ["Si", 0.1667, 0.3333, 0.2126], ["Si", 0.3333, 0.6667, 0.2126], ["Si", 0.3333, 0.1667, 0.2126], ["Si", 0.5, 0.5, 0.2126], ["Si", 0.6667, 0.8333, 0.2126], ["Si", 0.5, 1.0, 0.2126], ["Si", 0.6667, 0.3333, 0.2126], ["Si", 0.8333, 0.6667, 0.2126], ["Si", 0.8333, 0.1667, 0.2126], ["C", 0.1667, 0.6667, 0.2259], ["C", 0.3333, 0.0, 0.2259], ["C", 0.1667, 0.1667, 0.2259], ["C", 0.3333, 0.5, 0.2259], ["C", 0.5, 0.8333, 0.2259], ["C", 0.5, 0.3333, 0.2259], ["C", 0.6667, 0.6667, 0.2259], ["C", 0.8333, 0.0, 0.2259], ["C", 0.6667, 0.1667, 0.2259], ["C", 0.8333, 0.5, 0.2259], ["C", 0.0, 0.8333, 0.2259], ["C", 0.0, 0.3333, 0.2259], ["H", 0.1667, 0.6667, 0.2485], ["H", 0.3333, 0.0, 0.2485], ["H", 0.1667, 0.1667, 0.2485], ["H", 0.3333, 0.5, 0.2485], ["H", 0.5, 0.8333, 0.2485], ["H", 0.5, 0.3333, 0.2485], ["H", 0.6667, 0.6667, 0.2485], ["H", 0.8333, 0.0, 0.2485], ["H", 0.6667, 0.1667, 0.2485], ["H", 0.8333, 0.5, 0.2485], ["H", 0.0, 0.8333, 0.2485], ["H", 0.0, 0.3333, 0.2485], ["O", 0.6983, 0.021, 0.9148], ["Ta", 0.6862, 0.1465, 0.6984], ["O", 0.8405, 0.1476, 0.6129], ["O", 0.8031, 0.8341, 0.9184], ["O", 0.3099, 0.8326, 0.7627], ["O", 0.2376, 0.3512, 0.9132], ["O", 0.6847, 0.3473, 0.9649], ["O", 0.8123, 0.8417, 0.6571], ["O", 0.0646, 0.2498, 0.7283], ["O", 0.979, 0.6096, 0.8596], ["O", 0.5117, 0.5499, 0.9158], ["Ta", 0.9156, 0.0971, 0.7476], ["O", 0.9041, 0.9637, 0.7787], ["O", 0.8231, 0.1888, 0.854], ["O", 0.348, 0.1707, 0.6144], ["Ta", 0.3531, 0.0075, 0.7475], ["O", 0.8311, 0.6719, 0.6124], ["O", 0.566, 0.1341, 0.6678], ["O", 0.5063, 0.5282, 0.6128], ["Ta", 0.4687, 0.7735, 0.846], ["O", 0.8382, 0.1498, 0.9638], ["O", 0.5564, 0.734, 0.7229], ["O", 0.3203, 0.5659, 0.7595], ["Ta", 0.8349, 0.4444, 0.9357], ["O", 0.756, 0.413, 0.7615], ["O", 0.8735, 0.27, 0.6843], ["Al", 0.8378, 0.989, 0.6323], ["Ta", 0.7713, 0.8117, 0.8011], ["O", 0.6298, 0.6948, 0.7768], ["O", 0.2048, 0.3553, 0.9665], ["Ta", 0.6585, 0.7877, 0.6887], ["O", 0.6692, 0.505, 0.8654], ["Ta", 0.8078, 0.5354, 0.8388], ["Ta", 0.7222, 0.4907, 0.6788], ["O", 0.7611, 0.1139, 0.7359], ["Ta", 0.3567, 0.3643, 0.943], ["O", 0.7767, 0.2957, 0.9089], ["O", 0.7343, 0.3764, 0.7072], ["O", 0.7462, 0.5443, 0.921], ["Ta", 0.1317, 0.6025, 0.8835], ["O", 0.3334, 0.6873, 0.9657], ["Ta", 0.9315, 0.5452, 0.7416], ["O", 0.9773, 0.4866, 0.9656], ["Ta", 0.3698, 0.138, 0.8917], ["O", 0.51, 0.6929, 0.664], ["O", 0.8454, 0.3934, 0.8222], ["Ta", 0.1475, 0.243, 0.8791], ["O", 0.0761, 0.2273, 0.8408], ["O", 0.9853, 0.0074, 0.9639], ["O", 0.1297, 0.8277, 0.6155], ["Al", 0.4985, 0.6103, 0.7503], ["O", 0.041, 0.491, 0.7212], ["O", 0.1653, 0.3282, 0.6126], ["O", 0.1888, 0.989, 0.7307], ["O", 0.5606, 0.3687, 0.6578], ["Ta", 0.5727, 0.3604, 0.7753], ["Al", 0.0471, 0.3566, 0.7013], ["O", 0.4966, 0.4432, 0.7518], ["O", 0.2776, 0.7277, 0.8558], ["Ta", 0.9735, 0.7988, 0.6406], ["O", 0.4833, 0.9792, 0.964], ["O", 0.3598, 0.3223, 0.8697], ["O", 0.1131, 0.4261, 0.8755], ["O", 0.6816, 0.978, 0.6852], ["O", 0.4004, 0.7517, 0.807], ["O", 0.1733, 0.8271, 0.9645], ["Ta", 0.8575, 0.0249, 0.9354], ["O", 0.5048, 0.0317, 0.6132], ["O", 0.352, 0.6753, 0.6132], ["O", 0.0506, 0.6166, 0.7727], ["Ta", 0.6914, 0.1293, 0.8832], ["O", 0.8958, 0.609, 0.6596], ["O", 0.9671, 0.1343, 0.6537], ["O", 0.5127, 0.5175, 0.9671], ["O", 0.4815, 0.6221, 0.8605], ["Al", 0.5019, 0.6757, 0.6275], ["O", 0.6689, 0.3241, 0.6118], ["O", 0.537, 0.1677, 0.8721], ["O", 0.5595, 0.9378, 0.8677], ["Al", 0.509, 0.495, 0.879], ["O", 0.1716, 0.0736, 0.8813], ["Ta", 0.0299, 0.3177, 0.6389], ["O", 0.8197, 0.663, 0.9671], ["O", 0.2873, 0.7096, 0.9108], ["O", 0.4329, 0.1568, 0.7753], ["O", 0.9468, 0.7083, 0.7253], ["O", 0.8537, 0.707, 0.8177], ["Ta", 0.5148, 0.194, 0.6337], ["O", 0.99, 0.4509, 0.615], ["O", 0.673, 0.86, 0.826], ["O", 0.0056, 0.5723, 0.914], ["Ta", 0.3227, 0.8332, 0.9426], ["O", 0.6789, 0.824, 0.9647], ["O", 0.6913, 0.6238, 0.6967], ["Ta", 0.9672, 0.3016, 0.8211], ["O", 0.3355, 0.202, 0.9657], ["O", 0.338, 0.9811, 0.9142], ["Al", 0.0245, 0.8892, 0.7113], ["O", 0.9832, 0.1357, 0.9061], ["O", 0.6644, 0.8426, 0.6131], ["Ta", 0.6881, 0.6675, 0.939], ["O", 0.9007, 0.9504, 0.7211], ["O", 0.1442, 0.419, 0.6698], ["O", 0.5021, 0.0725, 0.7222], ["O", 0.1345, 0.4816, 0.8095], ["O", 0.4483, 0.279, 0.9187], ["O", 0.9735, 0.9656, 0.6132], ["Ta", 0.2428, 0.6404, 0.7838], ["O", 0.0651, 0.8866, 0.6753], ["O", 0.9271, 0.2122, 0.7864], ["O", 0.6165, 0.4369, 0.81]]}, "definitions": "The barrier for holes is the channel's valence edge less the insulator's, and that for electrons is the insulator's conduction edge less the channel's. By our own rule, the glass's valence edge passes over one filled level for every 20 anions, which in oxides usually puts it 0.2 to 0.7 eV under the highest, and with nitrogen can put it further. Its conduction edge passes over up to as many empty levels that are spread over fewer than ten atoms.", "run_times": ["r²SCAN and HSE06 on the channel's crystal (8 atoms): 8 s on 16 vCPUs (Intel Xeon).", "melt, quench and vibrations of the glass with PET-MAD, 6 runs (99 atoms): 953 to 1,958 s each on 4 vCPUs (AMD EPYC, Intel Xeon).", "r²SCAN relaxation of the glass in the DFT code, 6 runs (99 atoms): 158 to 726 s each on 16 vCPUs (AMD EPYC, Intel Xeon).", "levels of the glass in the DFT code, once with HSE06 and twice with dielectric-dependent PBE0, 6 runs (99 atoms): 234 to 569 s each on 16 vCPUs (AMD EPYC, Intel Xeon).", "melt and quench of the insulator on the channel with PET-MAD, 10 runs (279 atoms): 725 to 3,157 s each on 16 vCPUs (AMD EPYC, Intel Xeon).", "r²SCAN relaxation of the stack in the DFT code, 10 runs (375 atoms): 165 to 939 s each on 16 vCPUs (AMD EPYC, Intel Xeon)."]}